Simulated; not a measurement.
{"series": "The residual resistivity of TiC (rock salt) with vacancies on sites of C", "what_changes": "their number", "about": "These values are gathered from the members' own records, and the series may have further members that aren't given here. A pair of members is compared in the methods that have both. The methods disagree on it if two put it in opposite orders, each by more than any stated margin, and it's otherwise too close to tell if one is within that margin. Signs are counted likewise. A percentage is null where the mean size is within the margin. Agreement between methods doesn't show that they're right.", "quantities": [{"quantity": "the residual resistivity, in µΩ·cm", "methods_and_checks": ["The Kubo–Greenwood formula on plane-wave DFT in VASP, with our own extrapolation from an added scattering rate η to none, in three random supercells of about 200 sites, with their atoms at rest after relaxations by a learned potential and then PBEsol. The cells' scatter leaves a value unsure by several per cent or more, in all the methods alike, so close members' order is unsure. We didn't calculate whether a crystal would hold so much disorder. We compared about 680 of our results with about 3 defects for each 100 sites, in PBEsol, with the dilute limit by another method and program, which they needn't match exactly. In hosts with ample carriers, about 530 defects with no spin gave a median of 0.99 times that limit, with four fifths between 0.78 and 1.22 times, and all between 0.3 and 2.5. Another 70 weak scatterers, whose limit is under 5 µΩ·cm, gave 0.8 to 2.3 times, and 34 that were run with spin 0.2 to 1.9. In semimetals and other hosts with few carriers, 46 gave 0.1 to 3.3 times. That leaves out the cases that we call unresolved and ten whose guests lay in another place, and no larger amount was compared. The functionals share these errors, so their spread is no bound on them. This method narrowly passed its lab check on crystals. r²SCAN (or PBEsol, for three with moments) was off by a factor of 1.32 on average, where our limit for passing is 1.35, against the measured residual resistivities of 21 crystals with 2 to 26% of vacancies or solutes. It gave 0.6 to 1.3 times the measured value, but 3.5 times for one nitride whose perfect crystal is unstable. It put in the right order all ten pairs that differ only in amount, and whose measured values differ by over 20%. None had interstitials or exchanged atoms, and none was of NiAl, TiN, Ru, Mo, Rh or Ir."], "members": [{"member": "2.9 for each 100 of all its sites, which is 6% of its C sites", "note": "In r²SCAN the cells have so few levels near the Fermi level that the extrapolation is doubtful.", "r²SCAN": 177.0, "PBEsol": 172.0, "LDA": 173.0}, {"member": "5.8 for each 100 of all its sites, which is 12% of its C sites", "r²SCAN": 208.0, "PBEsol": 201.0, "LDA": 200.0}, {"member": "12.0 for each 100 of all its sites, which is 24% of its C sites", "r²SCAN": 210.0, "PBEsol": 209.0, "LDA": 209.0}], "agreement": {"margin": 2.0, "all methods": {"on_each_member's_sign": {"agree": 3, "disagree": 0}, "on_each_pair's_order": {"agree": 2, "disagree": 0, "too_close_to_tell": 1}}, "PBEsol against r²SCAN": {"on_each_member's_sign": {"agree": 3, "disagree": 0}, "on_each_pair's_order": {"agree": 2, "disagree": 0, "too_close_to_tell": 1}, "mean_difference": -4.33, "mean_absolute_difference_as_percent_of_the_mean_size": 2.2, "mean_absolute_difference_in_changes_between_members_as_percent_of_their_mean_size": 18.2}, "LDA against r²SCAN": {"on_each_member's_sign": {"agree": 3, "disagree": 0}, "on_each_pair's_order": {"agree": 2, "disagree": 0, "too_close_to_tell": 1}, "mean_difference": -4.33, "mean_absolute_difference_as_percent_of_the_mean_size": 2.2, "mean_absolute_difference_in_changes_between_members_as_percent_of_their_mean_size": 21.2}}}]}